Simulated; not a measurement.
{"formula": "(NH4)2PtCl6", "space_group": "Fm-3m", "property": "effective masses", "method": {"name": "r²SCAN+rVV10 without spin–orbit coupling or phonons, as the bare bands' conductivity masses, averaged over each edge's carriers at 300 K", "program": "The DFT code and BoltzTraP2 26.3.1", "known_error": "We have no test on crystals of molecules or on the edges of a gap that may lie between d levels, whose masses depend strongly on the functional, and whose real carriers often hop as small polarons."}, "notes": ["The distance to the next band is the least at one k-point, among the states within 0.1 eV of the edge.", "Spin–orbit coupling on its heavy atoms can change the masses markedly.", "Spin–orbit coupling splits a degenerate valence top, and in our tests on nine cubic crystals made the holes' density-of-states mass 1.8 times lighter.", "The remaining notes are on the crystal's structure and ground state.", "With spin–orbit coupling a gap in r²SCAN+rVV10 is usually too narrow, so it needn't be nearer the real one than the gap without."], "caution": "The crystal's structure or ground state is in some doubt; see the notes after the results.", "values": {"electron_mass_mₑ": 0.65, "electron_density_of_states_mass_mₑ": 1.3, "effective_density_of_conduction_states_at_300_K_per_cm3": 3.8e+19, "conduction_bottom_at": "X", "distance_to_the_next_conduction_band_eV": 0.94, "hole_mass_mₑ": 2.7, "hole_density_of_states_mass_mₑ": 12, "effective_density_of_valence_states_at_300_K_per_cm3": 1.1e+21, "valence_top_at": "X", "distance_to_the_next_valence_band_eV": 0.0}, "structure": {"cell": {"a": 9.724}, "sites": [["N", "8c", 0.25, 0.25, 0.25], ["H", "32f", 0.3108, 0.3108, 0.3108], ["Pt", "4a", 0, 0, 0], ["Cl", "24e", 0.2397, 0, 0]], "relaxed_in": "r²SCAN+rVV10", "starting_structure": "a calculated one from the Open Quantum Materials Database"}, "ground_state": {"method": "r²SCAN+rVV10", "program": "dft", "energy_above_hull_meV_per_atom": 5, "magnetic_order": "none"}, "notes_on_the_results": {"notes": ["Two bands meet at the valence top, to within 5 meV.", "The remaining notes are on the crystal's structure and ground state.", "The crystal lies 5 meV per atom above another structure of this formula, one built by analogy with a form of N₂H₈PdCl₆, in space group P2_1/c.", "In our tests on crystals of molecules, so narrow a gap in r²SCAN+rVV10 was typically 25 to 40% narrower than HSE06's."]}, "run_times": {"this_property": ["r²SCAN+rVV10 single point with band energies, 3 runs (17 atoms, 4×4×4 k-mesh): from 7 s (bands at 3 k-points) to 9 s (bands at 16 k-points) on 4 vCPUs (AMD EPYC), summing to 23 s.", "r²SCAN+rVV10 single point with band energies, 4 runs (17 atoms, 4×4×4 k-mesh): from 6 s (bands at 80 k-points) to 13 s (bands at 320 k-points) on 16 vCPUs (AMD EPYC), summing to 36 s.", "BoltzTraP2, band interpolation and Boltzmann transport (17 atoms, 7 bands, 291 irreducible k-points): 11 s on 4 vCPUs (AMD EPYC).", "Together these used 12 vCPU-minutes."]}}